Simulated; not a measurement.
{"formula": "Li4PdSnO6", "space_group": "C2", "property": "effective masses", "method": {"name": "r²SCAN without spin–orbit coupling or phonons, as the bare bands' conductivity masses, averaged over each edge's carriers at 300 K", "program": "The DFT code and BoltzTraP2 26.3.1"}, "notes": ["A carrier's mass is the harmonic mean over directions.", "The distance to the next band is the least at one k-point, among the states within 0.1 eV of the edge.", "Coordinates of k are in the reciprocal axes of the conventional cell.", "The remaining notes are on the crystal's structure and ground state.", "The gap of an oxide of Zn, Cd, In or tetravalent Sn in r²SCAN is often half the real one."], "caution": "Some of these results are doubtful; see the notes after them.", "values": {"electron_mass_mₑ": 2.2, "electron_masses_by_direction_mₑ": {"at 7° from [101]": 1.1, "along b": 3.1, "at 6° from [10−1]": 8.5}, "electron_density_of_states_mass_mₑ": 3.1, "effective_density_of_conduction_states_at_300_K_per_cm3": 1.4e+20, "conduction_bottom_at": "zone-boundary point k = (0, 1, 0.5)", "distance_to_the_next_conduction_band_eV": 0.24, "hole_mass_mₑ": 3.2, "hole_masses_by_direction_mₑ": {"at 18° from the normal to the bc plane": 1.9, "at 18° from c": 3.5, "along b": 8.0}, "hole_density_of_states_mass_mₑ": 6.8, "effective_density_of_valence_states_at_300_K_per_cm3": 4.5e+20, "valence_top_at": "near k = (0.55, 0, −0.6)", "distance_to_the_next_valence_band_eV": 0.11}, "structure": {"cell": {"a": 5.19, "b": 9.042, "c": 5.132, "beta": 109.05}, "sites": [["Li", "2a", 0, 0, 0], ["Li", "2a", 0, 0.3082, 0], ["Li", "2a", 0, 0.6288, 0], ["Li", "2b", 0, 0.4755, 0.5], ["Pd", "2b", 0, 0.1427, 0.5], ["Sn", "2b", 0, 0.8102, 0.5], ["O", "4c", 0.2275, 0.9797, 0.7379], ["O", "4c", 0.2444, 0.149, 0.2659], ["O", "4c", 0.2432, 0.2983, 0.7339]], "relaxed_in": "r²SCAN", "starting_structure": "a calculated one from the Open Quantum Materials Database"}, "ground_state": {"method": "r²SCAN", "program": "dft", "energy_above_hull_meV_per_atom": 0, "magnetic_order": "none"}, "notes_on_the_results": {"on_the_method": {"known_error": "We have no test on bands as narrow as its holes', whose masses depend strongly on the functional, and whose real carriers often hop as small polarons."}}, "run_times": {"this_property": ["r²SCAN single point with band energies, 4 runs (12 atoms, 100 k-points): from 6 s (bands at 150 k-points) to 30 s (bands at 293 k-points) on 16 vCPUs, summing to 53 s.", "r²SCAN single point with band energies, 2 runs (12 atoms, 100 k-points): 14 s (bands at 1 k-point) and 23 s (bands at 117 k-points) on 4 vCPUs (Intel Xeon).", "BoltzTraP2, band interpolation and Boltzmann transport (12 atoms, 5 bands, 520 irreducible k-points): 14 s on 4 vCPUs (AMD EPYC).", "Together these used 18 vCPU-minutes."]}}